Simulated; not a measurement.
{"formula": "PdCr2Se4", "space_group": "Fd-3m", "property": "band gap", "method": {"name": "HSE06, without phonons or spin–orbit coupling", "program": "dft", "known_error": "In our tests HSE06 left no gap in two magnets that are measured to have one of about 1 eV or more."}, "notes": ["The calculation keeps the crystal's symmetry, so it could miss a gap that needs orbitals or charges to order, or atoms to pair.", "Spin–orbit coupling, which is left out, can open a gap in a partly filled 4d or 5d shell.", "The remaining notes are on the crystal's structure and ground state.", "Without a U, r²SCAN can turn an insulating sulfide or selenide with moments into a metal, as r²SCAN did GaV₄S₈ in our tests, though most such metals had no gap in HSE06 either.", "r²SCAN can give a metal moments that are too large, or that the real one lacks, and can choose the wrong order."], "values": {"band_gap_eV": 0.0}, "structure": {"origin_choice": 2, "cell": {"a": 10.507}, "sites": [["Pd", "8a", 0.125, 0.125, 0.125], ["Cr", "16d", 0.5, 0.5, 0.5], ["Se", "32e", 0.2606, 0.2606, 0.2606]], "relaxed_in": "r²SCAN", "starting_structure": "a calculated one from the Alexandria database"}, "ground_state": {"method": "r²SCAN", "program": "dft", "energy_above_hull_meV_per_atom": 72, "band_gap_eV": 0.0, "magnetic_order": "ferrimagnetic"}, "notes_on_the_results": {"notes": ["Neither spin has a gap at the Fermi level in HSE06."]}, "run_times": {"this_property": ["HSE06 single point with band energies (14 atoms, 4×4×4 k-mesh, bands at 3 k-points, spin-polarised): 1.9 min on 16 vCPUs (AMD EPYC).", "HSE06 single point with band energies (14 atoms, 4×4×4 k-mesh, bands at 3 k-points, spin-polarised): 78 s on 32 vCPUs (AMD EPYC).", "PBEsol+U single point, 6 runs (14 atoms, 2×2×2 k-mesh, spin-polarised): 7 to 9 s each on 4 vCPUs (AMD EPYC), summing to 49 s.", "PBEsol+U search for the lowest filling of the orbitals (14 atoms, 2×2×2 k-mesh, spin-polarised, light settings): 7 s on 4 vCPUs (AMD EPYC).", "Together these used 75 vCPU-minutes."]}}